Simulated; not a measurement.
{"formula": "Zr3CSe3", "space_group": "P2_1/m", "property": "optical response and colour of a metal", "method": {"name": "r²SCAN", "program": "dft", "known_error": "In our tests on 21 metals, its reflectance near 633 nm missed the measured one by 4 percentage points in the median, but by 19 to 28 in copper, TiN and AuAl₂, and in an earlier test by 38 in VN."}, "notes": ["The spectrum is that of independent particles, without local fields or spin–orbit coupling. The free electrons' damping isn't calculated, but taken as 0.1 eV. The transitions between bands are smeared by 0.1 eV, and their lifetimes, which would smooth peaks and dips, are left out.", "A reflectance is a flat surface's at normal incidence, and the colour is that of its mirror reflection in daylight. They and ε are means over polarisations. The film is free-standing and has that mean ε, and the sunlight is AM1.5G. The sphere is far smaller than the wavelength, and a value for a range is a mean over photon energy.", "The lowest plasmon is taken as the first energy at which ε₁ rises through zero with an ε₂ under 2, or under 5 if that zero is sharp. The strongest peak of energy loss can lie far higher. Over 8 eV ε₁ often grazes zero, so the plasmon can be many eV wide, and another zero could have counted. Its energy hasn't been tested against measurement."], "caution": "Some of these results are doubtful; see the notes after them.", "structure": {"cell": {"a": 7.519, "b": 3.597, "c": 10.378, "beta": 90.98}, "sites": [["Zr", "2e", 0.0961, 0.25, 0.3919], ["Zr", "2e", 0.1176, 0.25, 0.8441], ["Zr", "2e", 0.6788, 0.25, 0.3791], ["C", "2e", 0.1201, 0.25, 0.6228], ["Se", "2e", 0.1414, 0.25, 0.1265], ["Se", "2e", 0.6201, 0.25, 0.6326], ["Se", "2e", 0.6255, 0.25, 0.1267]], "relaxed_in": "r²SCAN", "starting_structure": "a calculated one from the Alexandria database"}, "values": {"unscreened_plasma_energy_of_free_electrons_eV": 2.17, "least_unscreened_plasma_energy_over_polarisations_eV": 0.61, "polarisation_of_plasmon_and_onset": "in the direction in which the crystal conducts best", "lowest_plasmon_eV": 19.42, "interband_onset_eV": null, "reflectance_percent": {"450 nm": 33, "550 nm": 36, "633 nm": 41, "650 nm": 41}, "permittivity_at_633_nm": {"ε1": 5.8, "ε2": 9.1}, "interband_ε2": {"0.5 eV": 8.7, "0.75 eV": 5.1, "1 eV": 9.6, "1.25 eV": 13, "1.5 eV": 15, "2 eV": 8.9, "3 eV": 8.5, "5 eV": 9.3}, "colour_CIELAB": {"L*": 67, "a*": 3, "b*": 5, "C*": 6}, "sunlight_absorbed_by_an_opaque_piece_percent": 58, "daylight_through_a_10_nm_film_percent": 44, "width_of_hyperbolic_range_eV": 0.67, "absorption_of_a_small_sphere_in_water_um2_per_um3": {"400 to 700 nm": 15, "700 to 1350 nm": 5.9}, "mean_interband_ε2_from_800_to_2500_nm": 10}, "ground_state": {"method": "r²SCAN", "program": "dft", "energy_above_hull_meV_per_atom": 21, "magnetic_order": "none"}, "notes_on_the_results": {"notes": ["The free electrons' plasma energy is 2.17 eV (3.6 along b, 1.0 nearly perpendicular to the ab plane and 0.6 at 8° from a). The plasmon is given for light polarised in the direction in which the crystal conducts best. That polarisation's ε₁ first rises through zero at 1.10 eV, but with an ε₂ of 5.9 that is too damped to count as a plasmon. The lowest zero that is sharp, or has little loss, is the plasmon at 19.42 eV.", "Up to 8 eV, the mean ε₂ of the transitions between bands has local peaks of 15 at 1.5 eV and 10 at 5.5 eV. For light polarised in the direction in which the crystal conducts best, the ε₂ of the transitions between bands is already over 1 at 0.3 eV, the lowest energy that is looked at, so no onset is given. A clear window, in which it stays under 1 just above the plasmon, is looked for only where the plasmon lies under 5 eV.", "At 633 nm, by axis, ε is −2.0 + 10i at 34° from c, 4.2 + 11i along b and 15 + 6.7i at 33° from a. Depending on the polarisation, the reflectance runs from 38 to 47%, a contrast of 9 points.", "The absorption of a small sphere of it in water has no strong, clear peak between 0.5 and 5 eV, but rises to 33 μm² per μm³ by 5 eV. The sphere's plasmon needs ε₁ near −3.5 and a small ε₂.", "From 0.3 eV, the lowest energy that is looked at, to 0.97 eV the crystal is hyperbolic: ε₁ is negative for one polarisation and positive for another, and in both larger in size than ε₂. The loss matters least at 0.36 eV, where ε is −112 + 44i along b and 16 + 4.4i at 42° from a. Its upper end is set by the negative ε₁, and just beyond it ε is −5.4 + 5.8i along b.", "Its free electrons move almost only along one direction. Such a metal often opens a gap by a Peierls distortion, which needs a larger cell or less symmetry than the relaxation allows."]}, "run_times": {"this_property": ["r²SCAN single point with independent-particle optics (14 atoms, 216 k-points, 108-point k-mesh for the optics, 200 bands, k·p interpolation between the k-points): 55 s on 16 vCPUs (AMD EPYC)."]}}